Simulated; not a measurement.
{"formula": "Sr2Rh5Zn12", "space_group": "R-3m", "property": "plasma frequency and Fermi velocity", "method": {"name": "r²SCAN", "program": "The DFT code and BoltzTraP2 26.3.1", "known_error": "In our tests on 28 metals, its plasma frequencies missed the measured ones by 13% in the median and were mostly too high, most of all in the magnets Fe and FeSn, at 1.7 and 2.6 times the measured."}, "notes": ["BoltzTraP2 interpolated the bands from 1353 irreducible k-points. The sums over the Fermi surface are at 300 K, without spin–orbit coupling. The plasma frequency is Drude's, unscreened. All electrons are taken to have one mean free path λ, which isn't calculated. Correlations that make electrons heavier are left out."], "structure": {"cell": {"a": 9.106, "c": 13.115}, "sites": [["Sr", "6c", 0, 0, 0.3378], ["Rh", "6c", 0, 0, 0.0965], ["Rh", "9d", 0.5, 0, 0.5], ["Zn", "18f", 0.2808, 0, 0], ["Zn", "18h", 0.1576, 0.8424, 0.1806]], "relaxed_in": "r²SCAN", "starting_structure": "a calculated one from the Alexandria database"}, "values": {"plasma_frequency_eV": 2.55, "rms_fermi_velocity_1e5_m_per_s": 2.45, "resistivity_times_mean_free_path_1e-16_ohm_m2": 20.5, "lowest_plasma_frequency_eV": 2.46, "highest_plasma_frequency_eV": 2.74, "resistivity_times_mean_free_path_along_best_axis_1e-16_ohm_m2": 17.5, "resistivity_times_mean_free_path_along_worst_axis_1e-16_ohm_m2": 22.4}, "ground_state": {"method": "r²SCAN", "program": "dft", "energy_above_hull_meV_per_atom": 66, "magnetic_order": "none"}, "notes_on_the_results": {"notes": ["The plasma frequency is 2.46 eV in the ab plane and 2.74 along c, with a root mean square of 2.55. On their own k-mesh, these sums have 0.69 states per eV and atom at the Fermi level.", "The resistivity times λ is 22.4 × 10⁻¹⁶ Ω m² in the ab plane and 17.5 along c, with a harmonic mean of 20.5."]}, "run_times": {"this_property": ["r²SCAN single point with band energies, 10 runs (19 atoms, 175 k-points): from 20 s (bands at 35 k-points) to 2.6 min (bands at 676 k-points) on 16 vCPUs, summing to 13 min.", "BoltzTraP2, band interpolation and Boltzmann transport, 5 runs (19 atoms, 9 bands): from 2 s (35 irreducible k-points) to 13 s (1,353 irreducible k-points) on 4 vCPUs (Intel Xeon), summing to 25 s.", "Together these used 3.5 vCPU-hours."]}}